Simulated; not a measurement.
{"formula": "TaPd6Ag3", "space_group": "P2_1/m", "property": "relaxed structure and formation energy", "method": {"name": "r²SCAN", "program": "dft", "known_error": "On alloys and other crystals with few anions or none in our tests, it missed measured formation enthalpies by 0.05 eV per atom and volumes by 1.5% on average. Its competing phases and elements may have used any of our builds. Put on one zero, their energies agreed within 0.13 meV per atom in nine of ten, but about one magnetic run in fifty ended in another state."}, "notes": ["A learned potential took the relaxation's first steps, and DFT finished it. No distortion of lower symmetry was looked for, except any that an order of spins or orbitals brings, so the crystal may be unstable against one.", "The values with spin–orbit coupling rest on a further run, with no atom moved. All the others leave it out.", "The hull is built from a list of measured and predicted phases of these elements, in the same method. Most of those were relaxed by a learned potential and then loosely by DFT, which in a few left the potential's cell as it was.", "In our tests the cohesive energies of 22 transition metals missed by 0.4 eV per atom on average, and a compound carries its elements' errors in proportion.", "The states at the Fermi level are averaged over about 0.1 eV.", "A label such as Pd1 counts that element's sites, in the structure's order.", "The formation energy is relative to bcc Ta, fcc Pd (ferromagnetic in r²SCAN, unlike the real metal; the moments lower that metal by about 10 meV per Pd atom) and fcc Ag.", "Our list of phases has no other structure of this formula, so none was compared."], "structure": {"cell": {"a": 8.753, "b": 4.031, "c": 9.008, "beta": 92.31}, "sites": [["Ta", "2e", 0.0634, 0.25, 0.3732], ["Pd", "2e", 0.1328, 0.25, 0.6851], ["Pd", "2e", 0.3464, 0.25, 0.302], ["Pd", "2e", 0.5511, 0.25, 0.8997], ["Pd", "2e", 0.7713, 0.25, 0.5018], ["Pd", "2e", 0.8479, 0.25, 0.7978], ["Pd", "2e", 0.9518, 0.25, 0.1029], ["Ag", "2e", 0.2503, 0.25, 0.9965], ["Ag", "2e", 0.4494, 0.25, 0.5996], ["Ag", "2e", 0.6519, 0.25, 0.2024]], "relaxed_in": "r²SCAN", "before_relaxation": {"source": "a calculated one from the Alexandria database", "space_group": "P2_1/m", "cell": {"a": 8.84, "b": 4.076, "c": 9.095, "beta": 92.25}, "sites": [["Ta", "2e", 0.0633, 0.25, 0.3738], ["Pd", "2e", 0.1327, 0.25, 0.6838], ["Pd", "2e", 0.3458, 0.25, 0.3017], ["Pd", "2e", 0.5515, 0.25, 0.9001], ["Pd", "2e", 0.7714, 0.25, 0.5024], ["Pd", "2e", 0.849, 0.25, 0.7975], ["Pd", "2e", 0.9516, 0.25, 0.1034], ["Ag", "2e", 0.2499, 0.25, 0.9965], ["Ag", "2e", 0.4493, 0.25, 0.5994], ["Ag", "2e", 0.6517, 0.25, 0.203]]}}, "values": {"formation_energy_eV_per_atom": -0.232, "energy_above_hull_meV_per_atom": 40, "cohesive_energy_eV_per_atom": 4.35, "band_gap_eV": 0.0, "states_at_fermi_level_per_eV_per_atom": 0.39, "unenhanced_sommerfeld_coefficient_mJ_per_K2_per_mol_of_atoms": 0.92, "density_g_per_cm3": 11.95, "volume_Å3_per_atom": 15.88, "magnetic_order": "none", "formation_energy_with_spin_orbit_eV_per_atom": -0.232, "band_gap_with_spin_orbit_eV": 0.0, "states_at_fermi_level_with_spin_orbit_per_eV_per_atom": 0.4, "dimensions_of_bonding": 3, "is_polar": false, "nearest_neighbours_Å": {"Ta–Pd": 2.58, "Pd–Pd": 2.72, "Pd–Ag": 2.79}, "neighbours": {"Ta": "10 Pd at 2.58 to 2.85 Å and 2 Ta at 3.27 Å [cuboctahedron]", "Pd1 and Pd4": "3 Ta at 2.69 to 2.85 Å, 5 Pd at 2.72 to 2.90 Å and 4 Ag at 2.85 to 2.99 Å [cuboctahedron]", "Pd2": "1 Ta at 2.58 Å, 6 Pd (2 at 2.76, 2 at 2.88 and 2 at 2.90 Å) and 5 Ag at 2.79 to 2.85 Å [cuboctahedron]", "Pd3": "5 Pd (1 at 2.79, 2 at 2.87 and 2 at 2.88 Å) and 7 Ag at 2.80 to 2.83 Å [cuboctahedron]", "Pd5": "2 Ta at 2.67 Å, 8 Pd at 2.72 to 2.86 Å and 2 Ag at 2.89 Å [cuboctahedron]", "Pd6": "1 Ta at 2.59 Å, 7 Pd (2 at 2.79, 1 at 2.86 and 4 at 2.89 Å) and 4 Ag (2 at 2.80, 1 at 2.81 and 1 at 2.82 Å) [cuboctahedron]", "Ag1": "10 Pd at 2.80 to 2.95 Å and 2 Ag at 2.85 Å [cuboctahedron]", "Ag2 and Ag3": "8 Pd at 2.79 to 2.99 Å and 4 Ag at 2.85 to 2.86 Å [cuboctahedron]"}, "shortest_distances_of_other_pairs_Å": {"Ta–Ag": 3.83}, "lowest_mixture_of_other_formulas": [{"formula": "TaPd6Ag", "space_group": "P4/mmm", "share_of_atoms": 0.4, "formation_energy_eV_per_atom": -0.334, "structure_is_from": "Alexandria"}, {"formula": "TaPd5Ag2", "space_group": "I4/mmm", "share_of_atoms": 0.4, "formation_energy_eV_per_atom": -0.309, "structure_is_by_analogy": true}, {"formula": "PdAg3", "space_group": "P4/mmm", "share_of_atoms": 0.2, "formation_energy_eV_per_atom": -0.075, "structure_is_by_analogy": true}], "energy_above_that_mixture_meV_per_atom": 40}, "notes_on_the_results": {"notes": ["No lower state came from starting with parallel spins."]}, "run_times": {"relaxation_and_ground_state": ["The learned potential PET-MAD, first guess at the structure, which DFT may not use (20 atoms): 17 s on 4 vCPUs (AMD EPYC).", "r²SCAN single point (20 atoms, 36 k-points, spin-polarised): 39 s on 4 vCPUs (Intel Xeon).", "r²SCAN single point, 4 runs (20 atoms): from 16 s (108 k-points, light settings) to 45 s (108 k-points, spin-polarised, light settings) on 16 vCPUs, summing to 1.7 min.", "r²SCAN relaxation, 2 runs (20 atoms, 4 steps): 30 s (126 k-points) and 47 s (300 k-points) on 16 vCPUs (Intel Xeon).", "r²SCAN single point with band energies (20 atoms, 150 k-points, bands at 213 k-points): 96 s on 16 vCPUs (Intel Xeon).", "r²SCAN single point with density of states (20 atoms, 72 k-points, 576-point k-mesh for the density of states): 31 s on 16 vCPUs (Intel Xeon).", "r²SCAN+SOC single point with density of states (20 atoms, 72 k-points, 576-point k-mesh for the density of states): 2.6 min on 16 vCPUs (Intel Xeon).", "Together these used 2.1 vCPU-hours."]}}